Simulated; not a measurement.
{"formula": "C6H6O6U", "space_group": "Pnnm", "property": "spin–orbit splittings at the band edges", "method": {"name": "r²SCAN with spin–orbit coupling", "program": "dft", "known_error": "In our tests on 11 semiconductors with no atom heavier than tellurium, r²SCAN's split-off energies were typically 5% under the measured ones (in Carrier and Wei, arXiv:cond-mat/0403409), while its gaps are usually too narrow, and its spin splittings have had only one test against measurement (Sakano et al., arXiv:1205.3005)."}, "notes": ["The bands, and so the gap, were made self-consistent with spin–orbit coupling, with no atom moved.", "The crystal has an inversion, which with time reversal keeps every level twofold, so no band's spins are split.", "Coordinates of k are in the reciprocal axes of the conventional cell.", "The remaining notes are on the crystal's structure and ground state.", "The gap in r²SCAN+rVV10 is typically 20 to 30% too narrow, by our tests.", "With spin–orbit coupling a gap in r²SCAN+rVV10 is usually too narrow, so it needn't be nearer the real one than the gap without."], "caution": "The crystal's structure or ground state is in some doubt; see the notes after the results.", "structure": {"cell": {"a": 9.785, "b": 13.15, "c": 6.594}, "sites": [["U", "4g", 0.2167, 0.0249, 0], ["H", "4g", 0.0821, 0.3854, 0], ["H", "4g", 0.0969, 0.5654, 0], ["H", "4g", 0.1826, 0.742, 0], ["H", "4g", 0.3194, 0.2989, 0], ["H", "4g", 0.3671, 0.6909, 0], ["H", "4g", 0.4288, 0.414, 0], ["C", "4g", 0.0177, 0.1892, 0], ["C", "4g", 0.0272, 0.6291, 0], ["C", "4g", 0.0748, 0.7239, 0], ["C", "4g", 0.4208, 0.3319, 0], ["C", "4g", 0.4673, 0.7258, 0], ["C", "4g", 0.4702, 0.8377, 0], ["O", "4g", 0.0298, 0.9021, 0], ["O", "4g", 0.1456, 0.2002, 0], ["O", "4g", 0.3554, 0.8829, 0], ["O", "4g", 0.4182, 0.114, 0], ["O", "8h", 0.2139, 0.0251, 0.2687]], "relaxed_in": "r²SCAN+rVV10", "starting_structure": "a measured one from the Crystallography Open Database"}, "values": {"r²SCAN_gap_without_the_coupling_eV": 2.64, "r²SCAN_gap_with_the_coupling_eV": 2.41, "valence_top_at": "zone-boundary point k = (0.5, 0, 0)", "conduction_bottom_at": "zone-boundary point k = (0.5, 0, 0.5)", "valence_spin_splitting_meV": 0, "valence_spin_splitting_coefficient_α_eV_Å": 0, "conduction_spin_splitting_meV": 0, "conduction_spin_splitting_coefficient_α_eV_Å": 0}, "ground_state": {"method": "r²SCAN+rVV10", "program": "dft", "energy_above_hull_meV_per_atom": 230, "magnetic_order": "none"}, "notes_on_the_results": {"notes": ["Without the coupling, neither edge is a threefold level that lies clear of the other bands, so no split-off energy is given.", "The remaining notes are on the crystal's structure and ground state.", "Its volume ends 7% smaller and its cell's c ends 7% shorter than in the measured structure from which it began. The calculation leaves out thermal and zero-point expansion.", "The ground state's band edges weren't searched for again with spin–orbit coupling, so its gap with that may be too wide."]}, "run_times": {"this_property": ["r²SCAN single point, 2 runs (76 atoms): 22 s (12 k-points) and 42 s (48 k-points) on 16 vCPUs (Intel Xeon).", "r²SCAN single point with band energies, 2 runs (76 atoms, 12 k-points): 28 s (bands at 15 k-points) and 44 s (bands at 37 k-points) on 16 vCPUs (Intel Xeon).", "r²SCAN+SOC single point with band energies (76 atoms, 12 k-points, with a search for the band edges over many further k-points): 1.8 min on 16 vCPUs (Intel Xeon).", "Together these used 65 vCPU-minutes."]}}